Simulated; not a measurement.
{"film": "Ir", "face": "Ir(111)", "precursor": "Ir(C2H4)2(acac)", "co_reactants": ["B2H6"], "abbreviations": {"Hacac": "acetylacetone (enol), C5H8O2", "acac": "acetylacetonate, C5H7O2"}, "about": "A calculated cycle of thermal atomic layer deposition (ALD), in growth on one face of the film itself, so it says nothing of nucleation on another material. Its values are calculated, and use a measurement only where they say so. The precursor and the process may never have been tried, and volatility wasn't calculated. * marks an adsorbed species, (g) a gas and (s) a solid. Formulas show which atoms are joined, and no multiple bonds.", "caveat": "In rev-vdW-DF2's tests of this slab with Cl, CO and an adatom, a finer k-mesh than the energies' moved an energy of adsorption by up to 0.02 eV (1.0%), a wider cell (where the site was the same) by 0.05 eV (2.3%), and more held layers by 0.06 eV (2.9%), where the percentages are of those energies' mean size.", "series": ["Thermal ALD on Ir(111) with B2H6, in which the metal's precursor changes", "Thermal ALD on Ir(111) from Ir(C2H4)2(acac), in which the co-reactant changes", "Thermal ALD from Ir(C2H4)2(acac) and B2H6, in which the film or its face changes"], "conditions": "Ir(C2H4)2(acac) at 10 Pa for 2 s, then B2H6 at 100 Pa for 10 s, each followed by 5 s in vacuum. Single BH3 units are in equilibrium with larger molecules, which are taken to land as such units with no barrier.", "method": {"slab": "The slab was cut from the crystal at rev-vdW-DF2's lattice (a = 3.859 Å), and is 11.1 Å thick, with its lowest 67% of atoms held.", "dft": "Plane-wave PAW DFT in our DFT code. Each adsorbed fragment and each step was calculated alone on a slab about 11 to 14 Å wide. Learned potentials proposed poses and paths, and rev-vdW-DF2 gave the structures and the adsorbates' harmonic vibrations. r²SCAN+rVV10, optB88-vdW and RPBE are single points on those. optB88-vdW is close kin to rev-vdW-DF2, so their agreement shows little. RPBE has no dispersion, and can leave a molecule unbound on those structures, which acts as a false barrier to its landing, so its kinetics means little for bulky precursors.", "network": "The steps were listed by rule: the loss of each ligand, the scissions of small fragments, chosen transfers of H and of ligands, and the ways to volatile products. A step outside that list may be faster. A metal complex or silane that any of our cycles doses is taken only in the pose in which it lands, even where a step makes it on the face. Some have a form that is lower by 0.2 to about 2 eV, so such a step can be far too slow. A larger ligand breaks down only by the one or two routes that a rough search with the learned potential PET-MAD found easiest, and takes H in one order. That choice matters: for one Ru precursor, adding other cycles' carbon fragments cut the growth 7 to 600 times, and the precursor's own deposition thousands of times.", "rates": "Harmonic transition-state theory, on the adsorbates' own modes less a saddle's lowest, with those under 50 cm⁻¹ raised to that, and ideal gases with their full entropy. There's no tunnelling, and equivalent paths count once. Diffusion and a molecule's landing in its adsorbed state are assumed to have no barrier. An atom joins or leaves a solid, with no barrier, as a bare adatom. On a flat face a lone one usually lies well above the solid, so the last ligand may leave more easily at a real step or island. A metal atom can also do so with one of the face's O, as at a kink, and in a further run with one halogen. Either can give etching, which may or may not be real. Where DFT's layers of a compound film's own elements, or of Al or Zn, gather into islands, atoms also pass straight between those and the solids, which can speed etching as well as growth, though a step's values are a lone adatom's. Other atoms first have to leave theirs.", "simulation": "Our own mean-field rate equations, with 15 sites a nm² and nothing fitted to measurements, ran from the clean face for up to 100 cycles. Residues can go on building up for thousands, so even a growth that isn't marked as still changing may later fall, or stop. By-products never return, one with a metal, Si or B but no C or H leaves no faster than its vapour pressure in that functional allows (where it isn't also a reactant, and the calculated solids and 100 Pa of O2 can make it up; RPBE's is often many powers of ten above the others', and can give false etching), and the face keeps its structure. In a cycle, residues stay on top and block the face, and a solid that their chemical potentials favour is only noted. The precursor was also run by itself, on the steps that all its cycles on this face share, and once more with its metal's carbides, nitrides, oxides and phosphides free to grow and one atomic layer of the film within reach. Any carbon of its own can also become graphite, with no barrier, in a third such run, and in no other. In those three its own O, and its N except on a nitride, are crowded as its other fragments are. No other solid has a surface of its own, so the model can miss the growth of an oxide that ends a real window. The cycles ended sooner only where they repeated exactly, or were very slow to integrate. Any others are marked as still changing if their deposit varied by over 5% plus 0.005 atoms a nm² in the last 30, unless they swing. A swing's mean can depend on the time steps. Si or B that nothing takes up stays adsorbed, so its dose limits itself by assumption. Bare foreign adatoms that are under 1e-20 a site name no solid, unless the face also holds islands of them, or bare carbon chains.", "crowding": "A fragment's binding weakens as in DFT's layers of it, or of one with the same two or more atoms other than H, and steeply beyond the densest, which a small cell can make too sharp for a large ligand. Any other, and NH3, is raised by the layer's spreading pressure times its van der Waals footprint, and if it's volatile by at most its binding. Any attraction in DFT's layers is left out, unless single atoms gather into islands. A gas with a calculated vapour pressure counts as volatile above 1e-4 Pa, a sharp switch that can itself start or stop the growth. Only this cycle's own layers lend their curves, so another cycle on this face may crowd the same fragment differently. A molecule that may lie on top of the layer takes almost no room, so one that evaporates slowly can pile up past a layer. A metal complex's saddle is raised as its reactants are, and any other by the mean of its two sides. There are no hydrogen bonds between unlike species, so NH3 and H2O are hindered too much. In 5678 of our rev-vdW-DF2 calculations of a fragment or a saddle in a layer of another, made after this rule was chosen, the mean rise was 0.52 eV, and 0.80 eV by this rule, whose mean error was 0.50 eV (77% of the rises' mean size). 40% of those layers were of O, CO, Cl or F, and 75% on pure metals. A full layer can jam, since a step's products need their whole size in it, which can give a false lack of growth. Growth can be very sensitive to those sizes: making one residue 7% smaller cut one cycle's a hundredfold, and giving fragments that differ only in H their own sizes, in place of one, moved some onsets by over 200 K, in several functionals alike. The model also assumes that H crowds only H, that bare metal atoms crowd only each other, that a co-reactant's own O, N, halogen, Si, B, Al or Zn species crowd only each other (but for O beside a halide or oxide precursor), and that all the rest crowd each other. In DFT's layers those groups do crowd each other. The assumption stands in for a real layer's defects and for reactions on top of it, so the groups' amounts can add up to more than a real face holds. One further run has a single group. Where a layer was calculated in two cells, and its lone fragment binds more strongly in the wider one than in the narrower, that gain is left out, as is any smaller repulsion. B with one or two H or halogens and no layer of its own is assumed to be crowded as B is, since by its footprint a full layer of B could never leave."}, "checks_against_measurements": ["This model missed our pass mark against published processes (70% of each outcome right, and temperatures within 50 K, better than guessing their median and 75% in order). So did an earlier version, whose cases guided its changes. It ran at its own doses, on flat faces, and is fitted to no case, but wasn't built blind to any. Growth counted, self-limited or not, at any temperature that the paper tried, unless one foreign solid stayed favoured. The figures are rev-vdW-DF2's. Its new cases are too few for a pass. Of 6 processes that grew the metal, it grew it in 3, but all of those are just old cases with one more dose. In 6 that grew an oxide or a nitride, it grew no metal, but nothing else either. For 7 precursors, its temperatures of decomposition were a mean 219 K from the published ones (42% of the absolute temperature; +162 K with its sign), or 120 K (23%; +40 K) if their carbon can become graphite, against 85 K for guessing their median. Many of the published ones are only upper bounds, and one is disputed. On the old cases, which are no test of the changes, it grew the metal in 19 of the 24 that did (RPBE in 4, and rev-vdW-DF2 in 2 if every adsorbate crowds every other), and wrongly in 3 of the 11 that didn't. It was off by 78 K (16%; +58 K) in 18 lowest reported temperatures of growth, against 47 K for guessing, and by 267 K (50%; +255 K) in 8 of decomposition, or 126 K (24%; +37 K) with graphite, against 86 K. Temperatures outside 50 to 650 °C count as those ends, and without graphite 9 of the 15 precursors didn't decompose below 650 °C. Most of the processes that grew the metal burn the ligands of Ru, Rh or Ir, and none confirms the model's growth from a chloride, or of a silicide or an aluminide.", "Against the tabulated enthalpies of 26 whole reactions of 12 precursors (halides, carbonyls and RuO₄), for each molecule of precursor, the mean absolute error was 1.57 eV (47% of the mean size) in rev-vdW-DF2, 1.59 (47%) in r²SCAN+rVV10, 1.94 (57%) in optB88-vdW and 1.76 (52%) in RPBE. Every one was too far uphill in every method, so the methods' spread doesn't show this error. VASP repeated three of them in all but RPBE, and was a further 0.05 to 0.36 eV uphill (2% to 13% of the error). In rev-vdW-DF2, 93 differences between them of over 0.3 eV (5.1 on average) were 15% off, and 95% had the right sign. So rev-vdW-DF2 missed our pass mark (0.5 eV and 15%). For 3 that burn two precursors' ligands, the mean absolute error was 5.53 eV (8.9% of the mean size) in rev-vdW-DF2, 4.46 (7.1%) in r²SCAN+rVV10, 5.67 (9.1%) in optB88-vdW and 4.88 (7.8%) in RPBE. So rev-vdW-DF2 missed our pass mark (the same).", "Against 15 barriers of small molecules on Ru, Rh, Ir and NiAl, derived from measurements (three are those of functionals that match molecular beams, one of them RPBE), the mean absolute error was 0.41 eV (46% of the mean size) in rev-vdW-DF2, 0.50 (55%) in r²SCAN+rVV10, 0.35 (39%) in optB88-vdW and 0.16 (18%) in RPBE. On average rev-vdW-DF2 put the 7 from the gas 0.56 eV (77%) too low, the 5 splittings on the surface 0.29 eV (31%) too low and the 3 recombinations 0.28 eV (22%) too high. In rev-vdW-DF2, 29 differences between them of over 0.2 eV (0.87 on average) were 58% off, and 86% had the right sign. So rev-vdW-DF2 missed our pass mark (0.2 eV and 25%, with differences under 50% off and 85% right in sign). RPBE met it. Trends between faces are barely tested. No measured case had a halogen, a precursor or a large ligand, or was on Mo or a silicide.", "Against 9 binding energies of H, O and small molecules on Ru, Rh and Ir, derived from measurements, the mean absolute error was 0.33 eV (29% of the mean size) in rev-vdW-DF2, 0.49 (43%) in r²SCAN+rVV10, 0.33 (29%) in optB88-vdW and 0.29 (25%) in RPBE. In rev-vdW-DF2, all of them were too strong. RPBE's error is mostly that of NH₃ and two alkanes, which it binds too weakly or not at all. In rev-vdW-DF2, 7 differences between them of over 0.2 eV (0.61 on average) were 25% off, and 100% had the right sign. So rev-vdW-DF2 missed our pass mark (0.2 eV and 25%, with differences under 50% off and 85% right in sign). Trends between faces are barely tested. No measured case had a halogen, a precursor or a large ligand, or was on Mo or a compound."], "this_network": {"fragments": 58, "steps": {"with a saddle": 80, "with no saddle on their lowest proposed path": 3, "with an estimated top": 3, "left out for want of a value": 1}, "layers": 14, "left_out": ["BH2OC(CH3)(CHC(CH3)(O))* → acac* + BH2*"]}, "how_steps_are_given": "Each functional's list is the reaction energy and the barrier (electronic, in eV), and log10 of the rate constant per second at 200, 300 and 400 °C. All are for the bare face, and count from reactants that lie apart, so crowding changes them. A rate is the constant times each reactant's coverage, and a landing's is for one site at its dose's pressure. The bonds and the prefactor are rev-vdW-DF2's, and the prefactor goes with the electronic barrier at 300 °C. The lists of fastest steps rank only scissions, chosen transfers and desorption, and not additions or most other reverse steps, which may be faster.", "cycle": {"simulation": "rev-vdW-DF2's at 350 °C", "outcome": "unlimited growth, with solid B favoured", "its last cycle's balance for each Ir atom, to two figures, without traces but with side reactions, which an endless supply of gas can make huge": "Ir(C2H4)2(acac)(g) → Ir(s) + 1.9 C2H4(g) + 1.6 C2H2(g) + 2 CO(g) + 2.1 H2(g)", "route": "One closed route along that cycle's net flows, for one unit of Ir. Others run beside it, so its net reaction needn't be the balance. On balance this route takes up no B2H6.", "net": {"reaction": "Ir(C2H4)2(acac)(g) → Ir(s) + 2 C2H4(g) + 3/2 C2H2(g) + 2 CO(g) + 2 H2(g)", "electronic energy, and free energy at 200, 300 and 400 °C with each gas at 1 bar, in eV": {"rev-vdW-DF2": [6.45, 1.0, 0.03, -0.94], "r²SCAN+rVV10": [7.11, 1.66, 0.69, -0.28], "optB88-vdW": [6.29, 0.84, -0.13, -1.09], "RPBE": [5.42, -0.04, -1.0, -1.97]}, "agreement": "The functionals disagree on the sign at 300 °C, where they differ by up to 1.69 eV, or 365% of its mean size.", "by_other_methods": {"about": "Enthalpy at 298 K, partly from measurement. The gases and the solid's free atoms are in each method, in Gaussians, with rev-vdW-DF2's vibrations. The atoms condense by their elements' measured enthalpies of sublimation (CRC Handbook, 2000), and a compound forms from its elements in rev-vdW-DF2. It has no spin–orbit coupling, whose lowering of a heavy atom would put deposition further downhill. No rate or simulation uses it. Against the tabulated enthalpies of 12 reductions of gaseous halides and oxides by H₂, the mean absolute error was 0.46 eV (20% of the mean size) in ωB97M-V, 0.55 (23%) in ωB97M(2) and 0.35 (15%) in CCSD(T). So ωB97M-V missed our pass mark (0.5 eV and 15%). On the 26 reactions by which the slabs' methods were checked, the mean absolute error was 0.72 eV (21% of the mean size) in ωB97M-V, 0.85 (25%) in ωB97M(2) and 0.32 (9.4%) in CCSD(T). On the 3 that burn ligands, the mean absolute error was 1.68 eV (2.7% of the mean size) in ωB97M-V, 1.68 (2.7%) in ωB97M(2) and 0.32 (2.1%) in CCSD(T) (on the 1 that gave a value). No scored case had Rh or Ir.", "enthalpy_at_25_°C_eV": {"CCSD(T)": 4.94, "ωB97M-V": 5.03, "ωB97M(2)": 5.62}}}, "doses": [{"dose": "Ir(C2H4)2(acac)", "sum": "Ir(C2H4)2(acac)(g) → Ir(s) + 2 C2H4(g) + 3/2 C2H2(g) + 2 CO(g) + 2 H2(g)", "steps": [{"step": "Ir(C2H4)2(acac)(g) → Ir(C2H4)2(acac)*", "rev-vdW-DF2": [-2.49, 0.0, 3.6, 3.6, 3.6], "r²SCAN+rVV10": [-3.06, 0.0, 3.6, 3.6, 3.6], "optB88-vdW": [-2.48, 0.0, 3.6, 3.6, 3.6], "RPBE": [0.33, 0.33, -7.3, -6.5, -6.0]}, {"step": "Ir(C2H4)2(acac)* → Ir(CH3C(O)CC(CH3)O)(C2H4)2* + H*", "rev-vdW-DF2": [-0.61, 0.67, 8.8, 9.7, 10.4], "r²SCAN+rVV10": [-0.7, 0.67, 8.8, 9.7, 10.4], "optB88-vdW": [-0.52, 0.78, 7.6, 8.8, 9.6], "RPBE": [-0.67, 0.61, 9.4, 10.3, 10.9], "bonds_at_the_saddle": "C–H 1.59 Å", "log10_prefactor": 15.6}, {"step": "Ir(CH3C(O)CC(CH3)O)(C2H4)2* → Ir(C2H4)2* + CH3C(O)CC(CH3)O*", "note": "Its lowest proposed path had no saddle. Any further barrier is the height of a pose on that path over the lowest one.", "rev-vdW-DF2": [-0.29, 0.11, 11.4, 11.6, 11.8], "r²SCAN+rVV10": [-0.39, 0.14, 11.2, 11.4, 11.6], "optB88-vdW": [-0.26, 0.06, 11.9, 12.0, 12.1], "RPBE": [-0.54, 0.1, 11.6, 11.7, 11.9], "log10_prefactor": 12.6}, {"step": "CH3C(O)CC(CH3)O* → CH3C(C)O* + CH3CO*", "rev-vdW-DF2": [-0.19, 0.73, 5.0, 6.3, 7.1], "r²SCAN+rVV10": [-0.17, 0.74, 4.9, 6.2, 7.1], "optB88-vdW": [-0.17, 0.83, 4.0, 5.4, 6.4], "RPBE": [-0.48, 0.88, 3.5, 5.0, 6.0], "bonds_at_the_saddle": "C–C 1.90 Å", "log10_prefactor": 12.7}, {"step": "Ir(C2H4)2* → Ir(C2H4)* + C2H4*", "rev-vdW-DF2": [-0.24, 0.26, 10.0, 10.4, 10.7], "r²SCAN+rVV10": [-0.21, 0.28, 9.7, 10.2, 10.5], "optB88-vdW": [-0.24, 0.27, 9.8, 10.3, 10.6], "RPBE": [-0.31, 0.32, 9.4, 9.9, 10.2], "bonds_at_the_saddle": "Ir–C 2.86 Å", "log10_prefactor": 12.7}, {"step": "CH3C(C)O* → CH3CO* + C*", "rev-vdW-DF2": [-0.16, 0.63, 5.1, 6.3, 7.0], "r²SCAN+rVV10": [-0.36, 0.52, 6.3, 7.2, 7.8], "optB88-vdW": [-0.11, 0.71, 4.3, 5.6, 6.5], "RPBE": [0.12, 0.95, 1.7, 3.4, 4.6], "bonds_at_the_saddle": "C–C 1.96 Å", "log10_prefactor": 11.8}, {"step": "Ir(C2H4)* → Ir* + C2H4*", "rev-vdW-DF2": [0.68, 1.09, 0.6, 2.5, 3.9], "r²SCAN+rVV10": [0.74, 1.11, 0.4, 2.4, 3.8], "optB88-vdW": [0.67, 1.12, 0.3, 2.3, 3.7], "RPBE": [1.04, 1.48, -3.6, -0.9, 1.0], "bonds_at_the_saddle": "Ir–C 2.36 Å", "log10_prefactor": 12.1}, {"step": "CH3CO* → CH2CO* + H*", "times": "2", "rev-vdW-DF2": [0.23, 0.95, 3.2, 4.7, 5.8], "r²SCAN+rVV10": [0.11, 0.88, 3.9, 5.4, 6.4], "optB88-vdW": [0.33, 1.08, 1.8, 3.5, 4.8], "RPBE": [0.49, 1.19, 0.6, 2.6, 4.0], "bonds_at_the_saddle": "C–H 1.48 Å", "log10_prefactor": 13.1}, {"step": "CH2CO* → CHCO* + H*", "times": "2", "rev-vdW-DF2": [-0.23, 0.38, 10.8, 11.3, 11.7], "r²SCAN+rVV10": [-0.17, 0.45, 10.1, 10.7, 11.2], "optB88-vdW": [-0.22, 0.42, 10.3, 10.9, 11.4], "RPBE": [-0.35, 0.26, 12.1, 12.4, 12.6], "bonds_at_the_saddle": "C–H 1.43 Å", "log10_prefactor": 14.7}, {"step": "CHCO* → CO* + CH*", "times": "2", "rev-vdW-DF2": [-1.31, 0.41, 9.4, 10.1, 10.6], "r²SCAN+rVV10": [-1.49, 0.37, 9.9, 10.5, 10.9], "optB88-vdW": [-1.3, 0.44, 9.2, 9.9, 10.4], "RPBE": [-1.37, 0.39, 9.6, 10.3, 10.8], "bonds_at_the_saddle": "C–C 1.66 Å", "log10_prefactor": 13.7}, {"step": "C2H4* → C2H4(g)", "times": "2", "rev-vdW-DF2": [1.39, 1.39, 2.7, 5.1, 6.8], "r²SCAN+rVV10": [1.6, 1.6, 0.4, 3.2, 5.2], "optB88-vdW": [1.35, 1.35, 3.1, 5.5, 7.1], "RPBE": [0.61, 0.61, 11.0, 12.0, 12.7], "log10_prefactor": 17.3}, {"step": "CO* → CO(g)", "times": "2", "rev-vdW-DF2": [2.18, 2.18, -6.5, -2.7, 0.0], "r²SCAN+rVV10": [2.43, 2.43, -9.2, -4.8, -1.8], "optB88-vdW": [2.13, 2.13, -6.0, -2.3, 0.4], "RPBE": [1.8, 1.8, -2.5, 0.7, 2.9], "log10_prefactor": 16.5}, {"step": "C* + H* → CH*", "rev-vdW-DF2": [-0.47, 0.63, 6.5, 7.6, 8.4], "r²SCAN+rVV10": [-0.37, 0.68, 6.0, 7.2, 8.1], "optB88-vdW": [-0.5, 0.66, 6.2, 7.3, 8.2], "RPBE": [-0.54, 0.62, 6.6, 7.7, 8.5], "bonds_at_the_saddle": "C–H 1.53 Å", "log10_prefactor": 13.2}, {"step": "2 CH* → C2H2*", "times": "3/2", "rev-vdW-DF2": [0.63, 1.26, -0.6, 1.8, 3.5], "r²SCAN+rVV10": [0.71, 1.31, -1.2, 1.3, 3.0], "optB88-vdW": [0.56, 1.23, -0.3, 2.0, 3.6], "RPBE": [0.58, 1.23, -0.3, 2.0, 3.6], "bonds_at_the_saddle": "C–C 2.33 Å", "log10_prefactor": 12.9}, {"step": "C2H2* → C2H2(g)", "times": "3/2", "rev-vdW-DF2": [3.06, 3.06, -14.7, -9.2, -5.3], "r²SCAN+rVV10": [3.38, 3.38, -18.1, -12.0, -7.7], "optB88-vdW": [2.89, 2.89, -13.0, -7.7, -4.0], "RPBE": [2.31, 2.31, -6.8, -2.6, 0.3], "log10_prefactor": 17.7}, {"step": "2 H* → H2*", "times": "2", "rev-vdW-DF2": [0.96, 1.01, 4.0, 6.0, 7.3], "r²SCAN+rVV10": [1.18, 1.19, 2.2, 4.4, 6.0], "optB88-vdW": [0.88, 0.95, 4.7, 6.5, 7.8], "RPBE": [0.77, 0.93, 4.9, 6.7, 7.9], "bonds_at_the_saddle": "H–H 0.76 Å", "log10_prefactor": 14.9}, {"step": "H2* → H2(g)", "times": "2", "rev-vdW-DF2": [0.05, 0.05, 11.1, 11.0, 11.0], "r²SCAN+rVV10": [0.06, 0.06, 11.0, 10.9, 10.9], "optB88-vdW": [0.06, 0.06, 11.0, 10.9, 10.9], "RPBE": [-0.02, 0.0, 11.8, 11.6, 11.5], "log10_prefactor": 11.4}, {"step": "Ir* → Ir(s)", "reaction_energy_eV": {"rev-vdW-DF2": -1.83, "r²SCAN+rVV10": -1.93, "optB88-vdW": -1.73, "RPBE": -1.72}}]}]}, "competing_reactions": {"fastest_steps_of_each_reactant_and_ligand": {"Ir(C2H4)2(acac)*": [{"step": "Ir(C2H4)2(acac)* + H* → Ir(C2H4)2* + Hacac*", "note": "Its top isn't a converged saddle, but is held where a learned potential's was.", "rev-vdW-DF2": [-0.41, 0.37, 10.7, 11.3, 11.7], "r²SCAN+rVV10": [-0.48, 0.55, 8.8, 9.7, 10.4], "optB88-vdW": [-0.3, 0.38, 10.6, 11.2, 11.6], "RPBE": [-0.61, 0.12, 13.0, 13.1, 13.1], "log10_prefactor": 14.6}, {"step": "Ir(C2H4)2(acac)* → Ir(CH3C(O)CC(CH3)O)(C2H4)2* + H*", "values": "as above"}, {"step": "Ir(C2H4)2(acac)* → Ir(C2H4)2* + acac*", "note": "Its top is the highest of several saddles.", "rev-vdW-DF2": [-0.51, 0.44, 8.9, 9.6, 10.2], "r²SCAN+rVV10": [-0.61, 0.47, 8.6, 9.4, 10.0], "optB88-vdW": [-0.42, 0.46, 8.7, 9.5, 10.1], "RPBE": [-0.75, 0.32, 10.2, 10.7, 11.1], "bonds_at_the_saddle": "Ir–O 2.61 Å", "log10_prefactor": 13.5}, {"step": "Ir(C2H4)2(acac)* → Ir(C2H4)2(acac)(g)", "rev-vdW-DF2": [2.49, 2.49, -6.1, -1.5, 1.6], "r²SCAN+rVV10": [3.06, 3.06, -12.2, -6.6, -2.6], "optB88-vdW": [2.48, 2.48, -6.0, -1.5, 1.7], "RPBE": [-0.33, 0.0, 13.0, 13.1, 13.1], "log10_prefactor": 20.3}], "BH3*": [{"step": "BH3* → BH2* + H*", "note": "In DFT further bonds parted beyond its top.", "rev-vdW-DF2": [0.0, 0.01, 12.9, 13.0, 13.0], "r²SCAN+rVV10": [-0.03, 0.02, 12.8, 12.9, 12.9], "optB88-vdW": [0.0, 0.0, 13.0, 13.1, 13.1], "RPBE": [0.03, 0.03, 13.0, 13.1, 13.1], "bonds_at_the_saddle": "B–H 1.39 Å", "log10_prefactor": 13.1}, {"step": "BH3* → BH3(g)", "rev-vdW-DF2": [2.78, 2.78, -13.2, -8.0, -4.4], "r²SCAN+rVV10": [3.21, 3.21, -17.8, -11.8, -7.6], "optB88-vdW": [2.49, 2.49, -10.1, -5.4, -2.2], "RPBE": [2.15, 2.15, -6.5, -2.4, 0.4], "log10_prefactor": 16.5}], "C2H4*": [{"step": "C2H4* → CH2CH* + H*", "rev-vdW-DF2": [-0.17, 0.28, 10.9, 11.2, 11.4], "r²SCAN+rVV10": [-0.25, 0.2, 11.7, 11.8, 12.0], "optB88-vdW": [-0.08, 0.4, 9.6, 10.1, 10.5], "RPBE": [-0.06, 0.39, 9.7, 10.2, 10.6], "bonds_at_the_saddle": "C–H 1.48 Å", "log10_prefactor": 13.6}, {"step": "C2H4* → C2H4(g)", "values": "as above"}, {"step": "C2H4* → 2 CH2*", "rev-vdW-DF2": [0.34, 1.45, -1.7, 0.9, 2.8], "r²SCAN+rVV10": [0.27, 1.45, -1.7, 0.9, 2.8], "optB88-vdW": [0.41, 1.52, -2.4, 0.4, 2.3], "RPBE": [0.42, 1.54, -2.6, 0.2, 2.1], "bonds_at_the_saddle": "C–C 2.07 Å", "log10_prefactor": 13.7}], "acac*": [{"step": "acac* → CH3C(O)CC(CH3)O* + H*", "rev-vdW-DF2": [-0.39, 0.5, 9.4, 10.2, 10.7], "r²SCAN+rVV10": [-0.48, 0.52, 9.2, 10.0, 10.5], "optB88-vdW": [-0.36, 0.51, 9.2, 10.0, 10.6], "RPBE": [-0.46, 0.32, 11.2, 11.7, 12.0], "bonds_at_the_saddle": "C–H 1.48 Å", "log10_prefactor": 14.5}, {"step": "acac* → CH3C(CH)O* + CH3CO*", "rev-vdW-DF2": [-0.71, 0.39, 9.1, 9.8, 10.3], "r²SCAN+rVV10": [-0.8, 0.41, 9.0, 9.7, 10.2], "optB88-vdW": [-0.7, 0.37, 9.3, 10.0, 10.4], "RPBE": [-0.94, 0.36, 9.5, 10.1, 10.6], "bonds_at_the_saddle": "C–C 2.10 Å", "log10_prefactor": 13.2}]}, "the_precursor_alone": {"about": "One dose and purge of the precursor on the clean face at 400 °C, in rev-vdW-DF2's simulation.", "gases_given_off_less_taken_up_per_nm2": {"H2(g)": 7.9, "CO(g)": 3.4, "Ir(C2H4)2(acac)(g)": -1.8, "C2H4(g)": 1.7, "C2H2(g)": 1.2, "Hacac(g)": 0.11, "CH2CO(g)": 0.0063}, "left_on_each_nm2": {"C*": 3.2, "CH*": 1.2, "C2*": 0.9, "CHC*": 0.27}, "one_of_its_routes": "Ir(C2H4)2(acac)(g) → Ir(s) + 2 C2H4(g) + 2 CO(g) + 5/2 H2(g) + 2 CH* + C*", "steps": [{"step": "Ir(C2H4)2(acac)(g) → Ir(C2H4)2(acac)*", "values": "as above"}, {"step": "Ir(C2H4)2(acac)* → Ir(CH3C(O)CC(CH3)O)(C2H4)2* + H*", "values": "as above"}, {"step": "Ir(CH3C(O)CC(CH3)O)(C2H4)2* → Ir(C2H4)2* + CH3C(O)CC(CH3)O*", "values": "as above"}, {"step": "CH3C(O)CC(CH3)O* → CH3C(C)O* + CH3CO*", "values": "as above"}, {"step": "Ir(C2H4)2* → Ir(C2H4)* + C2H4*", "values": "as above"}, {"step": "CH3C(C)O* → CH3CO* + C*", "values": "as above"}, {"step": "Ir(C2H4)* → Ir* + C2H4*", "values": "as above"}, {"step": "CH3CO* → CH2CO* + H*", "times": "2", "values": "as above"}, {"step": "CH2CO* → CHCO* + H*", "times": "2", "values": "as above"}, {"step": "CHCO* → CO* + CH*", "times": "2", "values": "as above"}, {"step": "C2H4* → C2H4(g)", "times": "2", "values": "as above"}, {"step": "CO* → CO(g)", "times": "2", "values": "as above"}, {"step": "2 H* → H2*", "times": "5/2", "values": "as above"}, {"step": "H2* → H2(g)", "times": "5/2", "values": "as above"}, {"step": "Ir* → Ir(s)", "values": "as above"}]}, "by_thermodynamics": {"about": "Each reactant's most favourable overall reaction by itself or with the film, whatever its rate, among the calculated solids and this network's gases, by rev-vdW-DF2's free energy at 300 °C.", "Ir(C2H4)2(acac)": {"reaction": "Ir(C2H4)2(acac)(g) → Ir(s) + 17/4 C(s) + CO2(g) + 15/4 CH4(g)", "electronic energy, and free energy at 200, 300 and 400 °C with each gas at 1 bar, in eV": {"rev-vdW-DF2": [-4.35, -6.82, -7.28, -7.73], "r²SCAN+rVV10": [-4.37, -6.84, -7.31, -7.76], "optB88-vdW": [-4.28, -6.75, -7.21, -7.66], "RPBE": [-4.21, -6.68, -7.14, -7.59]}, "agreement": "The functionals agree on the sign at 300 °C, where they differ by up to 0.17 eV, or 2% of its mean size."}, "B2H6": {"reaction": "2 Ir(s) + B2H6(g) → 2 IrB(s) + 3 H2(g)", "electronic energy, and free energy at 200, 300 and 400 °C with each gas at 1 bar, in eV": {"rev-vdW-DF2": [-0.9, -2.27, -2.48, -2.7], "r²SCAN+rVV10": [-0.87, -2.24, -2.45, -2.67], "optB88-vdW": [-0.77, -2.14, -2.35, -2.57], "RPBE": [-0.65, -2.02, -2.23, -2.45]}, "agreement": "The functionals agree on the sign at 300 °C, where they differ by up to 0.25 eV, or 11% of its mean size."}}, "decomposition_in_the_gas": {"method": "Single points in Gaussian bases in our DFT code, on PBE0-D3(BJ) structures, for the single steps that a search with the learned potential OrbMol-v2 found likeliest. Saddles have transition-state theory's rates, and bonds that break without one a ceiling, from rejoining at every collision. The rates are for 10 Pa of the vapour in 100 Pa of N2, and are forward ones alone, so less is lost where the products rejoin. Surfaces, chains and routes of several steps aren't counted, and can be far faster. Against 5 measured rates of silanes' and aluminium alkyls' eliminations at high pressure, the rates were off by a mean factor of 18.1 in ωB97M-V, 19.8 in PBE0-D3(BJ) and 86.0 in r²SCAN-D4. As free-energy barriers, in ωB97M-V, 8 differences between them of over 0.2 eV (0.68 on average) were 29% off, and 100% had the right sign. So ωB97M-V missed our pass mark (tenfold, with differences under 50% off and 85% right in sign). No transition metal's rate was checked, nor the slowing at low pressure. These rates aren't in the simulation.", "Ir(C2H4)2(acac)": {"no_result": "It isn't given here."}, "B2H6": {"fastest_at_400_°C": "BH3 → BH + H2", "doubts": ["These are the rates of the route through single BH3 alone, and neither the vapour's rate nor a ceiling on it: at 300 °C it's mostly oligomers, which may decompose far faster by themselves.", "The splitting of B2H6 isn't counted as decomposition. In ωB97M-V, under 0.1% of the formula units in 10 Pa are single BH3 at 100 °C, and 12.3% at 400 °C. The total lacks their reactions with each other, and the oligomers' own channels."], "log10 of the calculated channels' forward rate per second at 200, 300 and 400 °C": {"ωB97M-V": [-31.9, -23.5, -17.6], "PBE0-D3(BJ)": [-34.6, -25.7, -19.4], "r²SCAN-D4": [-33.9, -25.1, -19.0], "ωB97M(2)": [-32.9, -24.3, -18.2], "CCSD(T)": [-30.6, -22.4, -16.6]}}}}, "simulated_growth": {"about": "Simulated every 25 °C. Growth is the metal's atoms a nm² in the last cycle, and counts from 0.15. It's unlimited, as in chemical vapour deposition, if it's over 30 or if a dose of the precursor by itself still deposits over a quarter as much after 200 to 1,900 s of it, on the shared steps, which lack any traps or routes that this cycle's add. That deposit may then still be changing, by tenfold or more. What one reactant deposits otherwise is named at about that share, and etching is a net loss of the metal. Such rates assume an endless supply of gas. Self-limited growth needn't be saturated, since the cycle may clear the residues that stop a reactant by itself. A window is where growth is self-limited, the metal's share of the deposit is within 9 at.% of the film's, the precursor doesn't go on depositing with its residues, and no foreign solid is named. One is named only if it's favoured at the end of every dose (in unlimited growth, of the precursor's), among the elements and the incomplete set of compounds, nearly all binary, that were calculated. The face also has to hold over one atom a nm² of each of its foreign elements, even if only in whole ligands, so a solid may be favoured within a window too. Of several, the one that gains most for each of its atoms is named, though another may be more stable. All four functionals put every checked deposition from a halide, a carbonyl or RuO4 too far uphill, by about half of its enthalpy's mean size, so a lack of growth, or etching, may be false even where they agree.", "doubt": "The precursor's carbon has no sink in the model's main runs, so any that stays shuts the face, and limits the growth by assumption. A lack of deposition by the precursor alone, or a window's upper end, is therefore no sign that it's stable. In the other limit, if its carbon can also become graphite with no barrier, which may be too easy, the precursor alone first goes on depositing at 150 °C in rev-vdW-DF2. Only bare C atoms and chains become graphite, so any other fragments can jam the face, and delay that by over 100 K. Near or below the simulated amounts of B*, DFT's layers rebuild the face or react, so their saturation is unsure, and a real face may go on reacting.", "rev-vdW-DF2": {"outcomes": {"50 °C": "no growth of Ir, with solid C favoured", "75 °C": "no growth of Ir, with solid B13C2 favoured", "100 to 325 °C": "no growth of Ir, with solid B favoured", "350 to 650 °C": "unlimited growth, with solid B favoured"}, "°C": [100, 150, 200, 250, 300, 350, 400], "Ir in a cycle": [0, 0, 0, 0.0083, 0.064, 0.25, 0.48], "Ir from the precursor alone, with no sink for its carbon": [0.024, 0, 0, 0, 0.037, 0.18, 0.4], "Ir from the precursor alone, if its residues can form solids, and its carbon graphite, with no barrier": [0.028, 0.17, 2.0, 25, 220, 1400, 6400], "C left in broken ligands by its first dose": [9.4, 9.5, 10, 11, 9.8, 8.1, 6.7], "at_325_°C_where_the_cycles_give_no_growth": {"left_on_each_nm2": {"B*": 24, "CH*": 4.2, "C*": 1.4, "CHC*": 0.66}, "most_limiting_step": "C2H2* → C2H2(g), in the dose and purge of B2H6. Its barrier on the bare face is 3.06 eV. Made ten times faster both ways, it raises the growth a few cycles later from 0.14 to 0.5, the most of 20 tried that pile up no residue. Over the last 20 of 200 more cycles the mean growth is 0.5 with that haste, and 0.14 without."}}, "r²SCAN+rVV10": {"outcomes": {"50 to 100 °C": "no growth of Ir, with solid B13C2 favoured", "125 to 325 °C": "no growth of Ir, with solid B favoured", "350 to 650 °C": "unlimited growth, with solid B favoured"}, "°C": [100, 150, 200, 250, 300, 350, 400], "Ir in a cycle": [0, 0, 0, 0, 0.036, 0.17, 0.48], "Ir from the precursor alone, with no sink for its carbon": [0.016, 0, 0, 0, 0.021, 0.11, 0.4], "Ir from the precursor alone, if its residues can form solids, and its carbon graphite, with no barrier": [0.017, 0.031, 0.45, 4.9, 44, 300, 1600], "C left in broken ligands by its first dose": [11, 11, 11, 9.8, 10, 9.6, 8.7], "at_325_°C_where_the_cycles_give_no_growth": {"left_on_each_nm2": {"B*": 24, "CH*": 6.9, "CHC*": 0.78, "C*": 0.42}, "most_limiting_step": "C2H2* → C2H2(g), in the dose and purge of B2H6. Its barrier on the bare face is 3.38 eV. Made ten times faster both ways, it raises the growth a few cycles later from 0.084 to 0.23, the most of 20 tried that pile up no residue. Over the last 20 of 200 more cycles the mean growth is 0.23 with that haste, and 0.084 without."}}, "optB88-vdW": {"outcomes": {"50 °C": "no growth of Ir, with solid B13C2 favoured", "75 to 275 °C": "no growth of Ir, with solid B favoured", "300 to 650 °C": "unlimited growth, with solid B favoured"}, "°C": [100, 150, 200, 250, 300, 350, 400], "Ir in a cycle": [0.0095, 0, 0, 0.016, 0.22, 1.0, 2.3], "Ir from the precursor alone, with no sink for its carbon": [0.018, 0, 0, 0.006, 0.094, 0.7, 2.2], "Ir from the precursor alone, if its residues can form solids, and its carbon graphite, with no barrier": [0.018, 0.24, 2.7, 32, 280, 1700, 7500], "still_changing_in_the_last_cycle": "100 °C", "C left in broken ligands by its first dose": [9.1, 9.1, 13, 14, 14, 10, 5.5], "at_275_°C_where_the_cycles_give_no_growth": {"left_on_each_nm2": {"B*": 24, "CH3C(C)O*": 3.3, "CH*": 2.2, "CH2C*": 0.22}, "most_limiting_step": "C2H2* → C2H2(g), in the dose and purge of B2H6. Its barrier on the bare face is 2.89 eV. Made ten times faster both ways, it raises the growth a few cycles later from 0.067 to 0.2, the most of 15 tried that pile up no residue. Over the last 20 of 200 more cycles the mean growth is 0.2 with that haste, and 0.067 without."}}, "RPBE": {"outcomes": {"50 to 650 °C": "no growth of Ir, with solid B favoured"}, "°C": [100, 150, 200, 250, 300, 350, 400], "Ir in a cycle": [0, 0, 0, 0, 0, 0, 0], "Ir from the precursor alone, with no sink for its carbon": [0, 0, 0, 0, 0, 0, 0], "Ir from the precursor alone, if its residues can form solids, and its carbon graphite, with no barrier": [0, 0, 0, 0, 0, 0, 0], "C left in broken ligands by its first dose": [0, 0, 0, 0, 0, 0, 0], "at_400_°C_where_the_cycles_give_no_growth": {"left_on_each_nm2": {"B*": 24}, "most_limiting_step": "Ir(C2H4)2(acac)* → Ir(C2H4)2* + acac*, in the dose and purge of Ir(C2H4)2(acac). Its barrier on the bare face is 0.32 eV. Made ten times faster both ways, it raises the growth a few cycles later from 4.4e-07 to 2.7e-06, the most of 17 tried that pile up no residue. Over the last 20 of 200 more cycles the mean growth is 2.7e-06 with that haste, and 4.4e-07 without."}}, "rev-vdW-DF2, if every adsorbate crowds every other": {"50 to 125 °C": "no growth of Ir, with solid IrB favoured", "150 to 175 °C": "no growth of Ir, with solid B favoured", "200 to 225 °C": "no growth of Ir, with solid C favoured", "250 to 650 °C": "no growth of Ir, with solid B favoured"}}, "one_simulated_cycle": {"about": "Cycle 19 of rev-vdW-DF2's simulation at 350 °C, on each nm². Only the largest amounts are given.", "doses": [{"dose": "Ir(C2H4)2(acac)", "gases_given_off_less_taken_up": {"C2H4(g)": 0.48, "CO(g)": 0.43, "Ir(C2H4)2(acac)(g)": -0.25, "C2H2(g)": 0.16, "H2(g)": 0.16, "BH3(g)": 0.059}, "left_after_its_purge": {"B*": 24, "CH*": 3.2, "C*": 1.8, "C2*": 0.66, "CHC*": 0.63, "CH2C*": 0.075}}, {"dose": "B2H6", "gases_given_off_less_taken_up": {"H2(g)": 0.37, "C2H2(g)": 0.24, "CO(g)": 0.071, "BH3(g)": -0.059}, "left_after_its_purge": {"B*": 24, "CH*": 2.6, "C*": 2.3, "C2*": 0.73, "CHC*": 0.5}}]}, "simulated_window_up_to_400_°C": {"rev-vdW-DF2": "none", "r²SCAN+rVV10": "none", "optB88-vdW": "none", "RPBE": "none", "agreement": "No functional has one.", "rev-vdW-DF2, if every adsorbate crowds every other": "none", "rev-vdW-DF2, if the steps whose tops weren't found have no barrier": "none"}}